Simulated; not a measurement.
{"subject": "Diffusion of C as an interstitial along the coincidence interface of C54 TiSi2(001) with N-terminated TiN(111)", "series": ["Interstitials diffusing along the coincidence interface of C54 TiSi2(001) with N-terminated TiN(111), in which the moving element changes", "Diffusion of C as an interstitial along interfaces of TiSi2 (C54), in which the liner or cap changes"], "method": "Plane-wave PAW r²SCAN, at a cutoff of 510 eV, with no spin–orbit coupling, zero-point energy, tunnelling or entropy. The periodic cell has 253 sites and one defect, 12.6 Å from its images. Its size is fixed, as are the atoms at its second interface, 11.9 Å away through the TiSi2 and 9.1 Å on the other side. The perfect crystal's cell has 96 sites, and meshes that are about as dense. A learned potential proposed the defect's forms and the hops between them, some of several atoms at once, from 4.5 Å into the TiSi2, where heights are negative, to 1.0 Å beyond the interface. The guest wasn't tried on the sites of the TiN or inside that, where it may lie lower. An optimiser of ours then relaxed on r²SCAN's forces the forms that might be lowest, and the forms and saddles of the lowest routes, aiming at 0.03 eV/Å, on 4 k-points and with a Gaussian smearing of 0.25 eV. Those runs had no spin. Hops in which atoms pass from site to site in a ring round the cell, or that take an antisite about half its width from the rest of the defect, were left out. Each relaxed hop was traced from end to end, in steps that move no atom by more than about 1 Å, so a short one may have no points but its ends and its top. No frequencies were calculated. Each energy is a single point on 21 k-points, with a search for lower electronic states, extrapolated from a smearing of 0.15 eV. There the program solves a few k-points and interpolates to the rest, and the search's trials take a coarser mesh. The other methods are such single points on r²SCAN's deciding structures, on 21 k-points, scaled to their own volume of TiSi2: PBEsol (480 eV, lengths × 0.996) and RPBE (480 eV, lengths × 1.0114). Lengths, charges and moments are r²SCAN's. A route is a chain of hops that carries C on without end, at least partly along the named direction, and its migration barrier is its highest point over that defect's lowest form. Each migration barrier counts from the lowest state in its own cell, so where the interface binds the mover it can have a higher one than the crystal and still carry more.", "known_errors": "In random cases without a gap, a second search, twice as hard and on another potential, changed the easiest direction's value by 0.03 eV on average (2% of the mean value), and by over 0.1 eV in 4 of 32, and the other direction's by 0.02 eV on average (1% of the mean value), and by over 0.1 eV in 3 of 32. In tests, mostly of metals' grain boundaries, a new search in a cell of about twice the area changed the easiest direction's value by 0.15 eV on average (8% of the mean value), and by over 0.1 eV in 7 of 12, and the other direction's by 0.13 eV on average (6% of the mean value), and by over 0.1 eV in 3 of 11. One ordered boundary or interface at 0 K isn't a real one, which is more disordered and has many routes.", "lab_check": "This sort missed its lab check, of activation energies along wires' interfaces. Differences between liners or caps were off by 0.39 eV, or 128% of their measured size. Real liners and caps are often amorphous, and ours are crystals.", "clean_interface": {"method": "r²SCAN", "surface_cells_of_wire_and_partner": [7, 19], "angle_between_their_shortest_lattice_vectors_deg": 4.2, "wire_strain_percent": 0, "partner_principal_strains_percent": [-3.1, -3.6], "wire_thickness_A": 11.9, "partner_thickness_A": 9.1, "wire_atoms_in_a_full_layer": 21, "wire_atoms_added_at_the_interface": -6, "wires_outer_layers": [{"atoms": 15, "spacing_from_the_partners_first_layer_A": 1.25}], "pairs_across_the_interface": {"Si-N": {"shortest_A": 1.71, "within_2.18_A": {"pairs_per_nm2": 8.7, "mean_A": 1.79}}, "Si-Ti": {"shortest_A": 2.63, "within_3.25_A": {"pairs_per_nm2": 7.3, "mean_A": 2.9}}, "Ti-N": {"shortest_A": 1.96, "within_2.77_A": {"pairs_per_nm2": 17.4, "mean_A": 2.04}}, "Ti-Ti": {"shortest_A": 2.81, "within_3.84_A": {"pairs_per_nm2": 17.4, "mean_A": 2.94}}}, "work_of_parting_one_layer_within_the_wire_J_m2": 2.88, "doubts": ["Some of these results are doubtful; see the notes after them."], "found_by": "learned potentials' searches over translations and the number of the wire's formula units, with the lowest forms relaxed in r²SCAN. The orientation and termination were chosen, and the interface was kept sharp.", "antisites": "The clean interface already has Ti on a site of the crystal's Si (0.5 Å from the plane) and Si on sites of the crystal's Ti (2.7 to 3.0 Å from the plane). Sites here are named by their atoms in the clean cell. So a guest or vacancy in such an atom's place is really on the other sublattice, and its binding includes that antisite's removal, while the other element in its place restores the crystal's order.", "notes_on_the_results": {"doubts": ["At this strain the bare N-terminated face is metastable. "]}}, "in_the_perfect_crystal": [{"defect": "C as an interstitial", "searched": {"PET-MAD": {"starts": 45, "forms": 7, "paths": 234}, "r²SCAN": {"forms": 3, "paths": 7, "further_tops_looked_at": 30}}, "forms": [{"form": "A", "C": {"neighbours_A": {"Si": [1.91, 1.92, 2.01, 2.01]}, "next_atom_beyond_those_A": 2.51, "Voronoi_volume_A3": 8.9, "Bader_charge_e": -2.71}, "over_the_lowest_form_eV": {"r²SCAN": 0.0}}, {"form": "B", "C": {"neighbours_A": {"Si": [1.85, 2.0, 2.02], "Ti": [1.92]}, "next_atom_beyond_those_A": 2.43, "Voronoi_volume_A3": 9.4, "Bader_charge_e": -2.38}, "over_the_lowest_form_eV": {"r²SCAN": 0.9}}], "main_hops": [{"hop": 1, "between_forms": ["B", "B"], "atoms_that_move_A": [["C", 1.33]], "C_at_the_top": {"neighbours_A": {"Si": [1.79, 2.2, 2.32], "Ti": [1.89, 2.35, 2.35]}, "next_atom_beyond_those_A": 2.77, "Voronoi_volume_A3": 9.6, "Bader_charge_e": -1.97}, "top_over_its_two_ends_eV": {"r²SCAN": [0.04, 0.04]}, "top_over_the_lowest_form_eV": {"r²SCAN": 0.93}}, {"hop": 2, "between_forms": ["A", "B"], "atoms_that_move_A": [["C", 1.19]], "C_at_the_top": {"neighbours_A": {"Si": [1.89, 1.89, 1.99], "Ti": [2.0]}, "next_atom_beyond_those_A": 2.35, "Voronoi_volume_A3": 9.4, "Bader_charge_e": -2.46}, "top_over_its_two_ends_eV": {"r²SCAN": [0.98, 0.08]}, "top_over_the_lowest_form_eV": {"r²SCAN": 0.98}}], "lowest_route_in_any_direction": {"hops_in_a_repeat": 6, "repeat_A": 4.78, "highest_hop": 2, "migration_barrier_eV": {"r²SCAN": 0.98, "PBEsol": 0.94, "RPBE": 0.84}}}], "at_the_interface": [{"defect": "C as an interstitial", "searched": {"PET-MAD": {"starts": 224, "paths": 740}, "r²SCAN": {"paths": 14, "further_tops_looked_at": 39}}, "main_hops": [{"hop": 1, "between_forms": ["E", "H"], "atoms_that_move_A": [["Si", 1.44], ["Si", 1.16]], "Si_at_the_top": {"height_A": -2.27, "neighbours_A": {"Si": [2.39, 2.41, 2.47, 2.63], "Ti": [2.75, 2.82, 2.93, 2.96]}, "next_atom_beyond_those_A": 3.12, "Voronoi_volume_A3": 15.7, "Bader_charge_e": -0.29}, "top_over_its_two_ends_eV": {"r²SCAN": [0.78, 0.38]}, "top_over_the_lowest_form_eV": {"r²SCAN": 2.15}}, {"hop": 2, "between_forms": ["F", "C"], "atoms_that_move_A": [["C", 1.95]], "C_at_the_top": {"height_A": -1.85, "neighbours_A": {"Si": [1.78, 1.81], "Ti": [2.07]}, "next_atom_beyond_those_A": 2.43, "Voronoi_volume_A3": 11.8, "Bader_charge_e": -2.24}, "top_over_its_two_ends_eV": {"r²SCAN": [0.81, 1.0]}, "top_over_the_lowest_form_eV": {"r²SCAN": 2.19}}, {"hop": 3, "between_forms": ["E", "B"], "atoms_that_move_A": [["C", 2.87]], "C_at_the_top": {"height_A": -2.32, "neighbours_A": {"Si": [1.83, 1.85], "Ti": [1.95, 2.02]}, "next_atom_beyond_those_A": 2.87, "Voronoi_volume_A3": 10.5, "Bader_charge_e": -2.29}, "top_over_its_two_ends_eV": {"r²SCAN": [0.84, 1.28]}, "top_over_the_lowest_form_eV": {"r²SCAN": 2.21}}, {"hop": 4, "between_forms": ["D", "G"], "atoms_that_move_A": [["C", 1.84], ["Si", 1.07]], "C_at_the_top": {"height_A": -1.64, "neighbours_A": {"Si": [1.84, 1.89, 2.05, 2.35], "Ti": [2.1]}, "next_atom_beyond_those_A": 2.68, "Voronoi_volume_A3": 9.6, "Bader_charge_e": -2.37}, "top_over_its_two_ends_eV": {"r²SCAN": [1.06, 0.55]}, "top_over_the_lowest_form_eV": {"r²SCAN": 2.27}}], "lowest_route_along_[110]": {"hops_in_a_repeat": 13, "repeat_A": {"[110]": 2.32, "the normal to [110]": 12.4}, "highest_hop": 4, "migration_barrier_eV": {"r²SCAN": 2.27, "PBEsol": 2.04, "RPBE": 2.05}}, "lowest_route_along_the_normal_to_[110]": {"hops_in_a_repeat": 13, "repeat_A": {"[110]": 2.32, "the normal to [110]": 12.4}, "highest_hop": 4, "migration_barrier_eV": {"r²SCAN": 2.27, "PBEsol": 2.04, "RPBE": 2.05}}}], "result": {"in the perfect crystal": {"migration_barrier_eV": {"r²SCAN": 0.98, "PBEsol": 0.94, "RPBE": 0.84}}, "along [110]": {"migration_barrier_eV": {"r²SCAN": 2.27, "PBEsol": 2.04, "RPBE": 2.05}}, "along the normal to [110]": {"migration_barrier_eV": {"r²SCAN": 2.27, "PBEsol": 2.04, "RPBE": 2.05}}, "segregation_energy_eV_negative_if_bound": {"r²SCAN": -2.4, "PBEsol": -2.11, "RPBE": -2.29}, "easiest_top_over_the_lowest_state_in_the_perfect_crystal_eV": {"r²SCAN": -0.13, "PBEsol": -0.06, "RPBE": -0.24}, "with_the_segregation_energy_counted": {"about": "That difference plus the segregation energy is the change in the activation energy of the flux that this defect carries, while it's dilute and in equilibrium with the perfect crystal. A strongly bound one soon fills its sites, and then gains less. Another defect may carry more."}, "log10_rates": {"about": "The common logarithm of (kT/h) exp(−E/kT), per second, with that migration barrier as E. The prefactor is assumed, and entropies and correlation are left out, so it may be off by a few powers of ten. It's for a defect that is already there.", "at_100_C": {"perfect crystal": {"r²SCAN": -0.3, "PBEsol": 0.2, "RPBE": 1.5, "spread": 1.8}}, "at_400_C": {"perfect crystal": {"r²SCAN": 5.8, "PBEsol": 6.1, "RPBE": 6.9, "spread": 1.1}}}}, "structures": {"of": "C as an interstitial, at the interface, relaxed in r²SCAN", "cell_A": [[11.873, 4.1324, 0.0], [2.3153, 12.3972, 0.0], [0.3063, 0.0938, 21.0042]], "interface_at_z_A": 10.5, "symbols": "Ti Si Si Ti Si Si Ti Si Si Ti Si Si Ti Si Si Ti Si Si Ti Si Si Ti Ti Ti Ti Ti Ti Ti Ti Ti Ti Ti Ti Ti Ti Ti Ti Ti Ti Ti N N N N N N N N N N N N N N N N N N N Ti Si Si Ti Si Si Ti Si Si Ti Si Si Ti Si Si Ti Si Si Ti Si Si Ti Si Si Ti Si Si Ti Si Si Ti Si Si Ti Si Si Ti Si Si Ti Si Si Ti Si Si Ti Si Si Ti Si Si Ti Si Si Ti Si Si Ti Si Si Ti Si Si Ti Si Si Ti Si Si Ti Si Si Ti Si Si Ti Si Si Ti Si Si Ti Si Si Ti Si Si Si Si Si Ti Si Ti Si Si Ti Si Si Ti N N N N N N N N N N N N N N N N N N N Ti Ti Ti Ti Ti Ti Ti Ti Ti Ti Ti Ti Ti Ti Ti Ti Ti Ti Ti N N N N N N N N N N N N N N N N N N N Ti Ti Ti Ti Ti Ti Ti Ti Ti Ti Ti Ti Ti Ti Ti Ti Ti Ti Ti N N N N N N N N N N N N N N N N N N N C", "lowest_form_A": [[4.23, 11.3, 19.95], [4.2, 8.62, 19.96], [6.61, 9.92, 20.21], [4.39, 3.0, 20.17], [6.69, 12.44, 19.87], [9.08, 14.27, 20.21], [11.35, 15.36, 20.13], [11.44, 12.15, 20.26], [13.28, 13.7, 20.26], [6.82, 7.1, 20.14], [6.7, 4.38, 20.23], [9.04, 5.6, 20.12], [11.51, 7.2, 20.19], [11.72, 4.64, 20.27], [1.91, 1.94, 20.2], [9.15, 11.1, 19.98], [9.21, 8.44, 20.2], [11.64, 9.76, 20.3], [1.91, 7.1, 20.34], [2.07, 4.32, 20.4], [4.33, 5.83, 20.17], [7.68, 5.34, 17.33], [4.8, 5.54, 17.37], [6.04, 2.95, 17.36], [9.6, 12.75, 17.4], [3.17, 3.13, 17.39], [6.75, 12.92, 17.27], [7.99, 10.31, 17.37], [12.16, 7.48, 17.37], [1.58, 0.71, 17.34], [5.18, 10.5, 17.3], [6.42, 7.93, 17.32], [10.6, 5.1, 17.39], [2.3, 10.74, 17.43], [3.5, 8.15, 17.32], [11.27, 15.13, 17.39], [12.49, 12.51, 17.43], [1.86, 5.76, 17.43], [10.86, 10.11, 17.4], [9.28, 7.72, 17.34], [6.18, 4.61, 18.52], [3.29, 4.79, 19.04], [4.55, 2.16, 18.41], [8.02, 12.06, 18.59], [1.68, 2.34, 18.46], [5.36, 12.19, 18.52], [6.52, 9.55, 18.49], [10.67, 6.75, 18.43], [14.33, 16.49, 18.62], [3.77, 9.73, 18.6], [4.88, 7.18, 19.0], [9.07, 4.48, 18.64], [12.68, 14.26, 18.68], [2.05, 7.41, 18.45], [9.78, 14.42, 18.58], [10.9, 11.84, 18.57], [12.16, 9.11, 18.67], [9.33, 9.39, 18.63], [7.79, 7.01, 18.41], [2.77, 9.03, 1.18], [5.18, 7.67, 1.26], [5.2, 10.55, 1.26], [5.22, 13.21, 1.19], [7.54, 11.78, 1.23], [5.26, 2.19, 1.4], [9.92, 13.15, 1.27], [12.26, 11.72, 1.51], [12.32, 14.63, 1.34], [5.21, 4.93, 1.28], [7.53, 3.5, 1.37], [7.67, 6.32, 1.36], [9.96, 4.91, 1.28], [2.74, 11.75, 1.27], [0.55, 2.22, 1.42], [7.57, 9.03, 1.25], [9.93, 7.62, 1.39], [9.96, 10.39, 1.35], [12.38, 9.04, 1.46], [2.87, 3.53, 1.4], [2.9, 6.27, 1.35], [5.2, 9.06, 3.34], [5.29, 6.33, 3.39], [7.6, 7.64, 3.44], [7.54, 13.15, 3.49], [7.62, 10.45, 3.37], [9.94, 11.74, 3.49], [12.3, 13.19, 3.5], [12.39, 10.43, 3.59], [2.77, 7.67, 3.39], [7.59, 4.9, 3.5], [9.94, 14.56, 3.49], [9.89, 3.53, 3.49], [0.48, 0.75, 3.47], [2.84, 10.43, 3.4], [5.1, 11.8, 3.39], [10.0, 9.01, 3.51], [10.02, 6.3, 3.48], [12.34, 7.61, 3.54], [2.85, 4.91, 3.5], [2.89, 2.15, 3.47], [5.17, 3.5, 3.5], [4.04, 6.97, 5.47], [6.32, 5.55, 5.62], [6.37, 8.35, 5.47], [6.37, 11.12, 5.5], [8.71, 9.72, 5.53], [8.8, 12.48, 5.62], [11.17, 11.01, 5.77], [1.72, 5.55, 5.68], [1.72, 8.36, 5.58], [6.38, 2.82, 5.68], [11.06, 13.8, 5.68], [8.78, 4.18, 5.64], [13.46, 15.15, 5.59], [4.02, 9.72, 5.46], [4.01, 12.47, 5.6], [8.78, 6.92, 5.65], [11.08, 5.39, 5.58], [11.26, 8.39, 5.62], [1.65, 2.77, 5.69], [3.89, 1.32, 5.62], [4.1, 4.35, 5.61], [6.24, 7.07, 7.68], [6.45, 4.4, 7.86], [8.6, 5.48, 7.89], [8.75, 10.96, 7.74], [8.43, 8.43, 7.6], [11.31, 9.53, 7.98], [1.86, 5.79, 9.86], [1.94, 3.99, 7.88], [3.58, 6.0, 7.77], [11.06, 15.21, 7.82], [10.92, 12.52, 7.82], [13.54, 13.87, 7.87], [4.01, 11.01, 7.7], [3.73, 8.43, 7.47], [6.43, 9.71, 7.49], [12.05, 7.58, 9.84], [11.18, 3.99, 7.71], [1.15, 1.52, 8.2], [3.13, 3.03, 9.96], [6.53, 12.22, 7.84], [8.71, 13.74, 7.82], [4.93, 5.59, 9.97], [7.98, 7.03, 9.55], [9.59, 9.23, 9.53], [5.0, 12.58, 9.54], [4.29, 2.79, 7.52], [1.13, 7.19, 7.75], [6.06, 2.95, 9.98], [11.3, 15.19, 10.27], [12.48, 12.59, 9.99], [5.79, 8.32, 9.97], [7.56, 10.79, 9.91], [10.52, 5.15, 9.87], [3.0, 11.01, 10.01], [10.78, 6.86, 7.49], [9.64, 12.7, 10.0], [12.54, 14.23, 11.19], [9.82, 14.43, 11.15], [11.01, 11.84, 11.15], [12.32, 9.16, 11.13], [8.12, 11.93, 11.13], [9.43, 9.38, 11.25], [10.7, 6.74, 11.1], [5.26, 12.23, 11.24], [6.64, 9.59, 10.91], [7.84, 6.99, 11.26], [9.11, 4.31, 11.2], [3.59, 9.91, 11.23], [4.98, 7.28, 11.12], [6.2, 4.61, 11.15], [1.97, 7.46, 11.08], [3.32, 4.86, 11.01], [4.58, 2.24, 11.11], [1.68, 2.49, 11.16], [11.93, 4.06, 11.05], [12.79, 15.81, 12.48], [7.51, 3.71, 12.4], [11.1, 13.45, 12.49], [12.34, 10.82, 12.32], [8.21, 13.69, 12.33], [9.58, 11.05, 12.38], [10.86, 8.4, 12.32], [3.09, 1.53, 12.33], [6.63, 11.32, 12.4], [7.95, 8.66, 12.4], [9.26, 6.03, 12.32], [3.77, 11.53, 12.45], [4.95, 8.93, 12.4], [6.32, 6.24, 12.39], [2.12, 9.07, 12.33], [3.35, 6.54, 12.26], [4.64, 3.94, 12.38], [1.86, 4.15, 12.34], [12.15, 5.83, 12.29], [11.26, 15.12, 13.68], [6.05, 2.95, 13.62], [9.61, 12.72, 13.64], [10.91, 10.09, 13.64], [6.75, 12.96, 13.62], [8.03, 10.32, 13.6], [9.31, 7.71, 13.61], [1.57, 0.79, 13.64], [5.14, 10.55, 13.62], [6.4, 7.95, 13.59], [7.7, 5.33, 13.63], [2.26, 10.74, 13.66], [3.51, 8.16, 13.6], [4.78, 5.57, 13.61], [12.51, 12.5, 13.64], [1.91, 5.79, 13.61], [3.18, 3.18, 13.63], [12.2, 7.51, 13.6], [10.6, 5.11, 13.61], [9.07, 4.38, 14.88], [6.18, 4.6, 14.92], [9.78, 14.39, 14.89], [11.02, 11.78, 14.94], [4.57, 2.24, 14.85], [8.15, 11.97, 14.84], [9.41, 9.39, 14.86], [1.67, 2.44, 14.86], [5.25, 12.2, 14.84], [6.52, 9.59, 14.86], [7.77, 6.98, 14.85], [11.93, 4.17, 14.92], [3.63, 9.84, 14.87], [4.92, 7.21, 14.83], [12.65, 14.16, 14.92], [2.03, 7.42, 14.9], [3.3, 4.84, 14.89], [12.29, 9.18, 14.88], [10.67, 6.76, 14.86], [7.57, 3.65, 16.12], [4.66, 3.89, 16.13], [8.26, 13.68, 16.09], [9.5, 11.06, 16.15], [3.06, 1.5, 16.08], [6.64, 11.26, 16.06], [7.89, 8.65, 16.08], [12.07, 5.83, 16.12], [3.77, 11.47, 16.13], [5.02, 8.85, 16.08], [6.27, 6.26, 16.11], [12.77, 15.82, 16.15], [2.14, 9.08, 16.15], [3.4, 6.48, 16.14], [11.13, 13.45, 16.16], [12.4, 10.83, 16.16], [1.8, 4.11, 16.13], [10.79, 8.46, 16.11], [9.18, 6.05, 16.12], [5.07, 9.08, 8.54]], "top_of_the_easiest_route_A": [[4.23, 11.3, 19.95], [4.2, 8.62, 19.96], [6.61, 9.92, 20.21], [4.39, 3.0, 20.17], [6.69, 12.44, 19.87], [9.08, 14.27, 20.21], [11.35, 15.36, 20.13], [11.44, 12.15, 20.26], [13.28, 13.7, 20.26], [6.82, 7.1, 20.14], [6.7, 4.38, 20.23], [9.04, 5.6, 20.12], [11.51, 7.2, 20.19], [11.72, 4.64, 20.27], [1.91, 1.94, 20.2], [9.15, 11.1, 19.98], [9.21, 8.44, 20.2], [11.64, 9.76, 20.3], [1.91, 7.1, 20.34], [2.07, 4.32, 20.4], [4.33, 5.83, 20.17], [7.68, 5.34, 17.33], [4.8, 5.54, 17.37], [6.04, 2.95, 17.36], [9.6, 12.75, 17.4], [3.17, 3.13, 17.39], [6.75, 12.92, 17.27], [7.99, 10.31, 17.37], [12.16, 7.48, 17.37], [1.58, 0.71, 17.34], [5.18, 10.5, 17.3], [6.42, 7.93, 17.32], [10.6, 5.1, 17.39], [2.3, 10.74, 17.43], [3.5, 8.15, 17.32], [11.27, 15.13, 17.39], [12.49, 12.51, 17.43], [1.86, 5.76, 17.43], [10.86, 10.11, 17.4], [9.28, 7.72, 17.34], [6.18, 4.61, 18.52], [3.29, 4.79, 19.04], [4.55, 2.16, 18.41], [8.02, 12.06, 18.59], [1.68, 2.34, 18.46], [5.36, 12.19, 18.52], [6.52, 9.55, 18.49], [10.67, 6.75, 18.43], [14.33, 16.49, 18.62], [3.77, 9.73, 18.6], [4.88, 7.18, 19.0], [9.07, 4.48, 18.64], [12.68, 14.26, 18.68], [2.05, 7.41, 18.45], [9.78, 14.42, 18.58], [10.9, 11.84, 18.57], [12.16, 9.11, 18.67], [9.33, 9.39, 18.63], [7.79, 7.01, 18.41], [2.79, 9.05, 1.21], [5.19, 7.7, 1.31], [5.2, 10.56, 1.26], [5.24, 13.24, 1.16], [7.56, 11.81, 1.2], [5.27, 2.23, 1.38], [9.94, 13.19, 1.27], [12.28, 11.76, 1.51], [12.34, 14.66, 1.34], [5.23, 4.98, 1.3], [7.56, 3.53, 1.37], [7.68, 6.34, 1.36], [9.98, 4.93, 1.28], [2.75, 11.75, 1.27], [0.55, 2.26, 1.4], [7.58, 9.05, 1.24], [9.94, 7.63, 1.38], [9.97, 10.42, 1.33], [12.4, 9.08, 1.45], [2.89, 3.58, 1.38], [2.93, 6.33, 1.36], [5.23, 9.11, 3.4], [5.25, 6.37, 3.49], [7.61, 7.66, 3.44], [7.57, 13.19, 3.44], [7.65, 10.47, 3.32], [9.98, 11.78, 3.48], [12.35, 13.24, 3.51], [12.4, 10.5, 3.57], [2.82, 7.68, 3.46], [7.61, 4.93, 3.51], [9.99, 14.6, 3.49], [9.93, 3.55, 3.5], [0.49, 0.8, 3.42], [2.91, 10.46, 3.45], [5.16, 11.86, 3.33], [10.0, 9.05, 3.47], [10.02, 6.33, 3.48], [12.3, 7.66, 3.53], [2.85, 4.95, 3.48], [2.9, 2.19, 3.41], [5.22, 3.53, 3.46], [4.0, 6.98, 5.72], [6.33, 5.55, 5.64], [6.41, 8.32, 5.47], [6.44, 11.16, 5.4], [8.77, 9.78, 5.5], [8.83, 12.53, 5.57], [11.17, 11.09, 5.74], [1.6, 5.49, 5.61], [1.88, 8.61, 5.58], [6.4, 2.86, 5.7], [11.13, 13.87, 5.67], [8.84, 4.25, 5.64], [13.54, 15.27, 5.64], [4.11, 9.76, 5.63], [4.08, 12.55, 5.46], [8.82, 6.97, 5.65], [11.15, 5.47, 5.56], [11.22, 8.49, 5.65], [1.66, 2.84, 5.59], [3.98, 1.55, 5.58], [4.07, 4.19, 5.56], [6.41, 7.05, 7.7], [6.64, 4.44, 7.9], [8.76, 5.54, 7.86], [8.77, 11.06, 7.68], [8.44, 8.55, 7.57], [11.41, 10.21, 8.34], [1.88, 5.84, 9.78], [1.51, 3.9, 7.88], [3.59, 5.18, 7.72], [11.16, 15.27, 7.83], [11.06, 12.59, 7.79], [13.56, 14.04, 7.91], [4.1, 11.4, 7.7], [3.93, 7.5, 8.36], [6.29, 9.66, 7.48], [12.08, 7.61, 10.0], [11.26, 4.18, 7.77], [2.48, 1.62, 7.77], [3.18, 3.14, 9.94], [6.51, 12.28, 7.62], [8.85, 13.75, 7.82], [4.94, 5.57, 9.93], [8.13, 7.05, 9.57], [9.53, 9.32, 9.52], [3.86, 12.37, 10.0], [4.72, 2.92, 7.81], [1.62, 7.19, 7.43], [6.1, 2.92, 10.03], [11.32, 15.14, 10.28], [12.49, 12.54, 9.94], [5.78, 8.23, 9.88], [7.28, 10.78, 9.9], [10.45, 5.14, 9.97], [3.79, 9.73, 9.51], [11.05, 6.86, 7.5], [9.61, 12.62, 10.0], [12.54, 14.19, 11.2], [9.83, 14.38, 11.14], [11.0, 11.82, 11.16], [12.32, 9.16, 11.16], [8.05, 11.9, 11.1], [9.41, 9.37, 11.25], [10.68, 6.75, 11.14], [5.12, 12.24, 11.22], [6.62, 9.48, 11.01], [7.86, 6.97, 11.27], [9.11, 4.29, 11.21], [3.62, 9.82, 11.23], [5.02, 7.23, 11.16], [6.21, 4.58, 11.15], [1.98, 7.44, 11.09], [3.33, 4.86, 11.01], [4.56, 2.23, 11.1], [1.66, 2.49, 11.11], [11.99, 4.22, 11.07], [12.83, 15.8, 12.46], [7.53, 3.68, 12.41], [11.08, 13.43, 12.48], [12.33, 10.81, 12.32], [8.18, 13.66, 12.32], [9.53, 11.04, 12.38], [10.82, 8.41, 12.35], [3.07, 1.52, 12.29], [6.58, 11.31, 12.38], [7.93, 8.64, 12.4], [9.25, 6.03, 12.37], [3.72, 11.47, 12.44], [5.01, 8.86, 12.41], [6.33, 6.2, 12.37], [2.11, 9.06, 12.31], [3.36, 6.52, 12.26], [4.66, 3.92, 12.4], [1.86, 4.14, 12.36], [12.13, 5.87, 12.37], [11.27, 15.11, 13.67], [6.05, 2.93, 13.62], [9.6, 12.71, 13.64], [10.9, 10.1, 13.65], [6.73, 12.95, 13.61], [8.0, 10.32, 13.6], [9.31, 7.7, 13.63], [1.57, 0.77, 13.64], [5.13, 10.52, 13.62], [6.41, 7.92, 13.61], [7.7, 5.31, 13.64], [2.26, 10.71, 13.66], [3.5, 8.14, 13.6], [4.78, 5.56, 13.61], [12.5, 12.48, 13.64], [1.91, 5.78, 13.61], [3.17, 3.16, 13.62], [12.2, 7.52, 13.62], [10.6, 5.1, 13.63], [9.08, 4.37, 14.89], [6.17, 4.59, 14.92], [9.76, 14.39, 14.88], [11.02, 11.78, 14.94], [4.55, 2.23, 14.84], [8.14, 11.97, 14.84], [9.4, 9.39, 14.87], [1.68, 2.44, 14.88], [5.24, 12.19, 14.84], [6.51, 9.59, 14.87], [7.78, 6.97, 14.86], [11.92, 4.15, 14.92], [3.63, 9.82, 14.86], [4.91, 7.19, 14.84], [12.65, 14.16, 14.91], [2.03, 7.41, 14.9], [3.3, 4.83, 14.89], [12.29, 9.17, 14.88], [10.68, 6.76, 14.88], [7.57, 3.65, 16.12], [4.66, 3.88, 16.13], [8.26, 13.67, 16.08], [9.5, 11.06, 16.15], [3.06, 1.49, 16.08], [6.64, 11.25, 16.06], [7.89, 8.65, 16.08], [12.07, 5.82, 16.12], [3.77, 11.46, 16.13], [5.02, 8.84, 16.08], [6.27, 6.25, 16.11], [12.77, 15.82, 16.16], [2.13, 9.07, 16.15], [3.4, 6.47, 16.15], [11.13, 13.45, 16.16], [12.4, 10.83, 16.17], [1.8, 4.1, 16.14], [10.79, 8.46, 16.11], [9.19, 6.04, 16.12], [17.63, 14.96, 8.86]]}, "notes_on_the_results": {"doubts": ["For C as an interstitial, at the interface: its lowest form also has Si of the clean cell over 0.7 Å from any site, as when the guest pushes an atom aside or takes its place, or the other material flexes."]}, "run_times": ["search for forms and paths on the learned potential PET-MAD (254 atoms): 14,627 s on 16 vCPUs (Intel Xeon).", "r²SCAN relaxations of forms, paths and saddles in the DFT code, 17 runs (254 atoms): 42 to 253 s each on one H100.", "force constants on the learned potential PET-MAD, from which DFT's optimiser starts, 11 runs (254 atoms): 92 to 398 s each on 8 vCPUs (AMD EPYC, Intel Xeon).", "search for forms and paths on the learned potential PET-MAD, 25 runs (97 to 254 atoms): 27 to 3,979 s each on 8 vCPUs (AMD EPYC, Intel Xeon).", "r²SCAN single point, with a search for lower electronic states, in the DFT code, 13 runs (253 to 254 atoms): 58 to 78 s each on one H100.", "PBEsol stresses of the perfect crystal, for its lattice, in the DFT code (6 atoms): 76 s on 16 vCPUs (AMD EPYC).", "PBEsol single point, with a search for lower electronic states, in the DFT code, 3 runs (253 to 254 atoms): 35 to 53 s each on one H100.", "RPBE stresses of the perfect crystal, for its lattice, in the DFT code (6 atoms): 59 s on 16 vCPUs (AMD EPYC).", "RPBE single point, with a search for lower electronic states, in the DFT code, 3 runs (253 to 254 atoms): 34 to 43 s each on one H100.", "r²SCAN relaxations of forms, paths and saddles in the DFT code, 21 runs (97 atoms): 49 to 1,120 s each on 8 vCPUs (AMD EPYC, AMD EPYC 9755, Intel Xeon).", "r²SCAN single point, with a search for lower electronic states, in the DFT code, 5 runs (96 to 97 atoms): 404 to 663 s each on 8 vCPUs (AMD EPYC, AMD EPYC 9755, Intel Xeon).", "PBEsol single point, with a search for lower electronic states, in the DFT code, 4 runs (96 to 97 atoms): 241 to 385 s each on 8 vCPUs (AMD EPYC, AMD EPYC 9755).", "RPBE single point, with a search for lower electronic states, in the DFT code, 4 runs (96 to 97 atoms): 206 to 394 s each on 8 vCPUs (AMD EPYC, AMD EPYC 9755)."]}